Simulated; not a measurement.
{"formula": "HoNi4Cd", "space_group": "F-43m", "property": "magnetic ground state among collinear orders", "method": {"name": "r²SCAN", "program": "our DFT code", "known_error": "On metals of V to Ni other than oxides and halides in our tests, it told rightly whether a magnet has a net moment or is an antiferromagnet in 82 of 96, made strong magnets' net moments 14% too large on average, and gave moments to 13 of 22 that have no magnetic order. Its competing phases and elements may have used one too. Put on one zero, their energies agreed within 0.13 meV per atom in nine of ten, but about one magnetic run in fifty ended in another state."}, "notes": ["The moments are spins alone, and a site's is that within a sphere whose radius is about 0.4 of its atom's shortest bond.", "Moments that are too large can reverse the polarisation's sign, as they do in iron.", "Ho is calculated as trivalent, with its 4f electrons held in the core, so their moment and levels are left out. Its PAW file is pslibrary's, regenerated with an added f projector that was set by agreement with VASP.", "In our tests r²SCAN made most magnetic metals' net moments too large, a few by over half. A weak moment can be several times too large, and even a large one may not be real."], "caution": "Some of these results are doubtful; see the notes after them.", "structure": {"cell": {"a": 6.939}, "sites": [["Ho", "4a", 0, 0, 0], ["Ni", "16e", 0.624, 0.624, 0.624], ["Cd", "4c", 0.25, 0.25, 0.25]], "relaxed_in": "r²SCAN", "starting_structure": "a calculated one from the Materials Project"}, "values": {"magnetic_order_without_4f_moments": "ferromagnetic", "kind_of_order_is_decided_in_this_method": false, "net_moment_without_4f_moments_μB_per_formula_unit": 0.6, "magnetisation_without_4f_moments_T": 0.084, "site_moments_without_4f_moments_μB": {"Ho": -0.04, "Ni": 0.2}, "spin_polarisation_at_fermi_level_percent_without_4f_moments": -24, "list_of_orders": [{"order": "parallel spins", "energy_meV_per_magnetic_atom": 0}, {"order": "no moments", "energy_meV_per_magnetic_atom": 9.1}]}, "ground_state": {"method": "r²SCAN", "program": "our DFT code", "energy_above_hull_meV_per_atom": 0}, "notes_on_the_results": {"notes": ["By their coarse meshes of k-points, the list's energies can be several meV off.", "The polarisation is averaged over about 0.1 eV, and is negative since it favours the minority spin.", "The magnetic order is undecided, since the lowest states are too close to rank with confidence. One of them has no moments, and the values are for another. DFT often gives a metal weak moments, outside its 4f shells, that the real one lacks, so this one's may not be real.", "This is the lowest state found from eight collinear starts. The list's distances and energies, per Ni, are from rougher runs with fewer k-points, on the structure relaxed from parallel spins. With the full k-points, and relaxed only where that promised a gain, the best other state lies 1.3 meV per Ni higher."]}}